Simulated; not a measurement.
{"formula": "Ni2IrZn4", "space_group": "I4/mmm", "property": "relaxed structure and formation energy", "method": {"name": "r²SCAN", "program": "dft", "known_error": "On alloys and other crystals with few anions or none in our tests, it missed measured formation enthalpies by 0.05 eV per atom and volumes by 1.5% on average. Its competing phases and elements may have used any of our builds. Put on one zero, their energies agreed within 0.13 meV per atom in nine of ten, but about one magnetic run in fifty ended in another state."}, "notes": ["A learned potential took the relaxation's first steps, and DFT finished it. No distortion of lower symmetry was looked for, except any that an order of spins or orbitals brings, so the crystal may be unstable against one.", "The values with spin–orbit coupling rest on a further run, with no atom moved. All the others leave it out.", "The hull is built from a list of measured and predicted phases of these elements, in the same method. Most of those were relaxed by a learned potential and then loosely by DFT, which in a few left the potential's cell as it was.", "In our tests the cohesive energies of 22 transition metals missed by 0.4 eV per atom on average, and a compound carries its elements' errors in proportion.", "The states at the Fermi level are averaged over about 0.1 eV.", "The formation energy is relative to ferromagnetic fcc Ni, fcc Ir and hcp Zn.", "Our list of phases has no other structure of this formula, so none was compared."], "structure": {"cell": {"a": 5.613, "c": 6.114}, "sites": [["Ni", "4c", 0, 0.5, 0], ["Ir", "2a", 0, 0, 0], ["Zn", "8f", 0.25, 0.25, 0.25]], "relaxed_in": "r²SCAN", "before_relaxation": {"source": "a calculated one from the Alexandria database", "space_group": "I4/mmm", "cell": {"a": 5.651, "c": 6.296}, "sites": [["Ni", "4c", 0, 0.5, 0], ["Ir", "2a", 0, 0, 0], ["Zn", "8f", 0.25, 0.25, 0.25]]}}, "values": {"formation_energy_eV_per_atom": -0.236, "energy_above_hull_meV_per_atom": 37, "cohesive_energy_eV_per_atom": 3.42, "band_gap_eV": 0.0, "states_at_fermi_level_per_eV_per_atom": 0.34, "unenhanced_sommerfeld_coefficient_mJ_per_K2_per_mol_of_atoms": 0.81, "density_g_per_cm3": 9.85, "volume_Å3_per_atom": 13.76, "magnetic_order": "none", "formation_energy_with_spin_orbit_eV_per_atom": -0.231, "band_gap_with_spin_orbit_eV": 0.0, "states_at_fermi_level_with_spin_orbit_per_eV_per_atom": 0.36, "dimensions_of_bonding": 3, "is_polar": false, "nearest_neighbours_Å": {"Ir–Zn": 2.51, "Ni–Zn": 2.51}, "neighbours": {"Ni": "8 Zn at 2.51 Å and 2 Ir at 2.81 Å", "Ir": "8 Zn at 2.51 Å and 4 Ni at 2.81 Å [distorted cuboctahedron]", "Zn": "2 Ir at 2.51 Å, 4 Ni at 2.51 Å and 6 Zn (4 at 2.81 and 2 at 3.06 Å)"}, "shortest_distances_of_other_pairs_Å": {"Ni–Ni": 3.06}, "lowest_mixture_of_other_formulas": [{"formula": "NiZn", "space_group": "P4/mmm", "share_of_atoms": 0.514, "formation_energy_eV_per_atom": -0.254, "structure_is_from": "the Materials Project"}, {"formula": "Ir4Zn9", "space_group": "I4/mmm", "share_of_atoms": 0.371, "formation_energy_eV_per_atom": -0.305, "structure_is_from": "our own calculations"}, {"formula": "NiIrZn2", "space_group": "P4/mmm", "share_of_atoms": 0.114, "formation_energy_eV_per_atom": -0.256, "structure_is_from": "Alexandria"}], "energy_above_that_mixture_meV_per_atom": 37}, "notes_on_the_results": {"notes": ["No lower state came from starting with parallel or opposed spins."]}, "run_times": {"relaxation_and_ground_state": ["The learned potential PET-OMat, first guess at the structure, which DFT may not use (7 atoms): 12 s on 4 vCPUs (AMD EPYC).", "r²SCAN single point, 10 runs: from 5 s (7 atoms, 384 k-points, light settings) to 21 s (14 atoms, 192 k-points, spin-polarised, light settings) on 4 vCPUs (AMD EPYC), summing to 1.9 min.", "r²SCAN single point, 2 runs (14 atoms, 192 k-points, spin-polarised, light settings): 9 to 10 s each on 16 vCPUs (AMD EPYC).", "r²SCAN relaxation (7 atoms, 384 k-points, 5 steps): 10 s on 4 vCPUs (AMD EPYC).", "r²SCAN relaxation (7 atoms, 10×10×10 k-mesh, 6 steps): 8 s on 16 vCPUs (AMD EPYC).", "r²SCAN single point with band energies (7 atoms, 8×8×8 k-mesh, bands at 215 k-points): 21 s on 4 vCPUs (AMD EPYC).", "r²SCAN single point with density of states (7 atoms, 6×6×6 k-mesh, 12×12×12 k-mesh for the density of states): 14 s on 4 vCPUs (AMD EPYC).", "r²SCAN+SOC single point with density of states (7 atoms, 6×6×6 k-mesh, 12×12×12 k-mesh for the density of states): 17 s on 16 vCPUs (AMD EPYC).", "Together these used 23 vCPU-minutes."]}}